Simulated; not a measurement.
{"formula": "Na2U2HfS6", "space_group": "C2/m", "property": "electric field gradients and quadrupole couplings", "method": {"name": "r²SCAN", "program": "dft", "known_error": "In our tests on 74 crystals, none a known magnet or with a U, 83 quadrupole couplings lay typically 10% from the measured ones, but small ones can be far off, and in four salts with nearly degenerate d orbitals Fe's Mössbauer splittings were mostly 1.6 to 3 times too large."}, "notes": ["The gradients are for atoms at rest. Vzz is the tensor's principal value of largest size. A coupling is the size of eQVzz/h, for the isotope's tabulated quadrupole moment Q (Stone, IAEA, INDC(NDS)-0833, 2021). A site's number counts its element's sites in the structure's order.", "Spin–orbit coupling is left out, which can move the gradients at and beside U and Hf. In our tests it moved some heavy elements' by next to nothing, and Bi's in Bi₂Se₃ by over half.", "The gradients are those of the magnetic state, whose order, uneven filling of the orbitals or slight distortion can give a site a gradient or an asymmetry that the structure's symmetry forbids. Where it makes a site's atoms differ, the largest is given. An NQR line leaves out the hyperfine field of that order, which would split it.", "The remaining notes are on the crystal's structure and ground state.", "A partly filled 5f shell has several states in r²SCAN, and a calculation can end in one that is up to 0.1 eV per atom above the lowest, with another gap and another ranking of the magnetic orders.", "The ground state's moments on uranium are the spins alone, without the orbital moments that spin–orbit coupling brings. The real moments on uranium, and their order, may be quite different, or they may vanish.", "r²SCAN puts the filled 5f levels of uranium too high and the empty ones too low, which can close a gap, and then makes its magnetic order unreliable.", "r²SCAN can give a metal moments that are too large, or that the real one lacks, and can choose the wrong order."], "caution": "Some of these results are doubtful; see the notes after them.", "structure": {"cell": {"a": 6.891, "b": 11.728, "c": 7.06, "beta": 108.6}, "sites": [["Na", "4g", 0, 0.1681, 0], ["U", "4h", 0, 0.3355, 0.5], ["Hf", "2c", 0, 0, 0.5], ["S", "4i", 0.2299, 0, 0.2768], ["S", "8j", 0.2279, 0.1571, 0.7221]], "relaxed_in": "r²SCAN", "starting_structure": "a calculated one from the Alexandria database"}, "values": {"sites": {"Na": {"Vzz_1e21_V_per_m2": -0.32, "asymmetry": 0.07, "Vzz_axis": "at 68° to its shortest bond (to S)", "isotope": "23Na", "quadrupole_coupling_size_MHz": 0.796, "highest_NQR_line_MHz": 0.398}, "U": {"Vzz_1e21_V_per_m2": null}, "Hf": {"Vzz_1e21_V_per_m2": -6.38, "asymmetry": 0.21, "isotope": "177Hf", "quadrupole_coupling_size_MHz": 520, "highest_NQR_line_MHz": 111}, "S1": {"Vzz_1e21_V_per_m2": 1.09, "asymmetry": 0.35, "isotope": "33S", "quadrupole_coupling_size_MHz": 1.82, "highest_NQR_line_MHz": 0.929}, "S2": {"Vzz_1e21_V_per_m2": 2.57, "asymmetry": 0.51, "isotope": "33S", "quadrupole_coupling_size_MHz": 4.31, "highest_NQR_line_MHz": 2.24}}}, "ground_state": {"method": "r²SCAN", "program": "dft", "energy_above_hull_meV_per_atom": 57, "magnetic_order": "ferromagnetic", "kind_of_order_is_decided_in_this_method": false}, "notes_on_the_results": {"notes": ["In 10²¹ V/m², Vzz comes out as +14.6 (asymmetry 0.02) at U. That isn't given as a value, since the f shell may be partly filled, and this calculation can't be relied on for which of its orbitals are filled.", "At Hf, S1 and S2, a coarser mesh of k-points may change the gradient by up to a quarter, or by 0.04 × 10²¹ V/m² where it is small.", "The remaining notes are on the crystal's structure and ground state.", "The magnetic order is undecided, since an order that lay near or below parallel spins in rougher runs has no final run on this structure.", "The ground state's bands, in r²SCAN, touch or overlap only slightly, and that functional can close a real gap."]}, "run_times": {"this_property": ["r²SCAN single point with electric field gradients, with its SCF unconverged (22 atoms, 384 k-points, spin-polarised): 34 min on 16 vCPUs (Intel Xeon).", "r²SCAN single point with electric field gradients, 2 runs (22 atoms, spin-polarised): 40 min (192 k-points) and 53 min (384 k-points) on 32 vCPUs (Intel Xeon).", "r²SCAN single point with electric field gradients, stopped by an error (22 atoms, 192 k-points, spin-polarised): 21 min on 16 vCPUs (Intel Xeon).", "Together these used 64 vCPU-hours."]}}